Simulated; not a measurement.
{"formula": "Ti2Pd3Pt3", "space_group": "P6_3/mmc", "property": "relaxed structure and formation energy", "method": {"name": "r²SCAN", "program": "our DFT code", "known_error": "On alloys and other crystals with few anions or none in our tests, it missed measured formation enthalpies by 0.05 eV per atom and volumes by 1.5% on average. Its competing phases and elements may have used any of our builds. Put on one zero, their energies agreed within 0.13 meV per atom in nine of ten, but about one magnetic run in fifty ended in another state."}, "notes": ["A learned potential took the relaxation's first steps, and DFT finished it. No distortion of lower symmetry was looked for, except any that an order of spins or orbitals brings, so the crystal may be unstable against one.", "The values with spin–orbit coupling rest on a further run, with no atom moved. All the others leave it out. In our tests on six compounds, our DFT code and VASP differed by 0.01 eV per atom on average in the coupling's effect on the formation energy.", "The hull is built from a list of measured and predicted phases of these elements, in the same method. Most of those were relaxed by a learned potential and then loosely by DFT, which in a few left the potential's cell as it was.", "In our tests the cohesive energies of 22 transition metals missed by 0.4 eV per atom on average, and a compound carries its elements' errors in proportion.", "The states at the Fermi level are averaged over about 0.1 eV.", "A label such as Ti1 counts that element's sites, in the structure's order.", "The formation energy is relative to ω-Ti (lower in r²SCAN than its usual form), fcc Pd (ferromagnetic in r²SCAN, unlike the real metal; the moments lower that metal by about 10 meV per Pd atom) and fcc Pt.", "Our list of phases has no other structure of this formula, so none was compared."], "values": {"formation_energy_eV_per_atom": -0.826, "energy_above_hull_meV_per_atom": 0, "cohesive_energy_eV_per_atom": 5.66, "band_gap_eV": 0.0, "states_at_fermi_level_per_eV_per_atom": 0.23, "unenhanced_sommerfeld_coefficient_mJ_per_K2_per_mol_of_atoms": 0.55, "density_g_per_cm3": 13.94, "volume_Å3_per_atom": 14.89, "magnetic_order": "none", "formation_energy_with_spin_orbit_eV_per_atom": -0.815, "band_gap_with_spin_orbit_eV": 0.0, "states_at_fermi_level_with_spin_orbit_per_eV_per_atom": 0.23, "dimensions_of_bonding": 3, "is_polar": false, "nearest_neighbours_Å": {"Pd–Pt": 2.76, "Pt–Pt": 2.76, "Ti–Pd": 2.76}, "neighbours": {"Ti1": "6 Pd at 2.76 Å and 6 Pt at 2.76 Å [cuboctahedron]", "Ti2": "6 Pd at 2.76 Å and 6 Pt at 2.76 Å [anticuboctahedron]", "Pd": "4 Pt at 2.76 Å, 4 Ti at 2.76 Å and 4 Pd at 2.76 Å [cuboctahedron]", "Pt": "4 Pt (2 at 2.76 and 2 at 2.77 Å), 4 Pd at 2.76 Å and 4 Ti at 2.76 Å [anticuboctahedron]"}, "shortest_distances_of_other_pairs_Å": {"Ti–Ti": 3.91}, "lowest_mixture_of_other_formulas": [{"formula": "Ti3Pd4Pt5", "space_group": "Cm", "share_of_atoms": 0.818, "formation_energy_eV_per_atom": -0.832, "structure_is_from": "our own calculations"}, {"formula": "Ti4Pd9Pt3", "space_group": "Pm", "share_of_atoms": 0.182, "formation_energy_eV_per_atom": -0.748, "structure_is_from": "our own calculations"}], "energy_above_that_mixture_meV_per_atom": -9}, "structure": {"cell": {"a": 5.524, "c": 9.019}, "sites": [["Ti", "2a", 0, 0, 0], ["Ti", "2c", "1/3", "2/3", 0.25], ["Pd", "6g", 0.5, 0, 0], ["Pt", "6h", 0.8331, 0.6662, 0.25]], "relaxed_in": "r²SCAN", "before_relaxation": {"source": "a calculated one, made by putting other elements into a structure from the Materials Project or the Crystallography Open Database and relaxing it with the learned potential PET-OMat", "space_group": "P6_3/mmc", "cell": {"a": 5.564, "c": 9.079}, "sites": [["Ti", "2a", 0, 0, 0], ["Ti", "2c", "1/3", "2/3", 0.25], ["Pd", "6g", 0.5, 0, 0], ["Pt", "6h", 0.8329, 0.6658, 0.25]]}}, "notes_on_the_results": {"notes": ["The relaxed crystal is itself among the listed phases, one from our own calculations.", "No lower state came from starting with parallel or opposed spins.", "Its electrons could fill whole bands, but these overlap the next by at least 0.98 eV."]}, "run_times": {"relaxation_and_ground_state": ["The learned potential PET-MAD, first guess at the structure, which DFT may not use (16 atoms): 17 s on 4 vCPUs (AMD EPYC).", "Our DFT code, r²SCAN single point, 8 runs: from 9 s (16 atoms, 48 k-points, spin-polarised) to 2.0 min (32 atoms, 98 k-points, spin-polarised, light settings) on 4 vCPUs, summing to 5.6 min.", "Our DFT code, r²SCAN single point, 3 runs (spin-polarised, light settings): from 21 s (16 atoms, 196 k-points) to 65 s (32 atoms, 96 k-points) on 16 vCPUs, summing to 2.2 min.", "Our DFT code, r²SCAN relaxation (16 atoms, 196 k-points, 5 steps): 22 s on 4 vCPUs (Intel Xeon 6975P-C).", "Our DFT code, r²SCAN single point with band energies (16 atoms, 245 k-points, bands at 95 k-points): 51 s on 4 vCPUs (Intel Xeon Platinum 8259CL).", "Our DFT code, r²SCAN single point with density of states (16 atoms, 108 k-points, 864-point k-mesh for the density of states): 96 s on 4 vCPUs (AMD EPYC 7R43).", "Our DFT code, r²SCAN+SOC single point with density of states (16 atoms, 108 k-points, 864-point k-mesh for the density of states): 44 s on 16 vCPUs (AMD EPYC).", "Together these used 83 vCPU-minutes."]}}